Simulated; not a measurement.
{"formula": "Ca4Cd3In", "space_group": "I4/mmm", "property": "Bader charges", "method": {"name": "r²SCAN, with Bader's analysis of the density", "program": "our DFT code", "known_error": "In our tests on over 100 crystals, our DFT code's and VASP's mean charges of an element differed by 0.01 e in the median, and by about 0.3 e at most, in perchlorates, where our DFT code's match a calculation with all the electrons."}, "notes": ["Sites are numbered by element in the order of the structure's list, and are given only where an element's atoms differ by 0.05 e or more.", "A Bader charge is not an oxidation state: in a salt it's usually smaller, and in an alloy it also counts how the atoms share the space.", "Our own script averages the atoms' charges, and gives any maximum of the density on a bond between two like atoms of a non-metal or metalloid to those atoms.", "Electrons between the atoms, as in an electride, count as an atom's unless the density has a maximum there."], "structure": {"cell": {"a": 5.427, "c": 15.167}, "sites": [["Ca", "8g", 0, 0.5, 0.1252], ["Cd", "2a", 0, 0, 0], ["Cd", "4e", 0, 0, 0.2495], ["In", "2b", 0, 0, 0.5]], "relaxed_in": "r²SCAN", "starting_structure": "a calculated one from the Alexandria database"}, "values": {"mean_charges_e": {"Ca": 1.31, "Cd": -1.23, "In": -1.55}, "charges_of_unlike_sites_e": {"Cd1": -1.14, "Cd2": -1.28}, "mean_basin_volumes_Å3": {"Ca": 15.8, "Cd": 38.9, "In": 43.3}}, "ground_state": {"method": "r²SCAN", "program": "our DFT code", "energy_above_hull_meV_per_atom": 0, "magnetic_order": "none"}, "run_times": {"this_property": ["Our DFT code, r²SCAN single point with Bader charges (8 atoms, 392 k-points): 18 s on 4 vCPUs (Intel Xeon)."]}}